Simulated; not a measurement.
{"formula": "ScBO3", "space_group": "R-3c", "property": "Seebeck coefficient against doping and temperature", "of": {"carriers": "holes"}, "method": {"name": "Boltzmann equation at a constant relaxation time, on HSE06's bands with spin–orbit coupling, as our own script fitted them to its levels and r²SCAN's", "program": "The DFT code and BoltzTraP2 26.3.1"}, "notes": ["BoltzTraP2 interpolated the bands from 204 k-points that symmetry leaves distinct, and misses further points near the edges by about 2 meV.", "Each mass is that of one parabolic band with as many holes and the same conductivity or Seebeck coefficient.", "The values without an axis are for grains of all orientations side by side.", "While one sign of carrier conducts, the coefficient depends on how the relaxation time changes with energy, and not on its length. The second set of values has scattering in proportion to the density of states, which in doped crystals missed measurements by more, nearly always falling short, and sometimes had the wrong sign.", "Doping only moves the Fermi level in the static crystal's bands, which is crude at 10²¹ per cm³. Phonon drag and polarons are left out, and whether the crystal can be so doped or so heated isn't calculated.", "The remaining notes are on the crystal's structure and ground state.", "The gap in r²SCAN is typically 20 to 30% too narrow, by our tests."], "caution": "Some of these results are doubtful; see the notes after them.", "values": {"net_doping_per_cm3": [1e+18, 1e+19, 1e+20, 1e+21], "seebeck_coefficient_microvolt_per_K": {"300 K": [793, 595, 397, 206], "600 K": [867, 669, 470, 274], "900 K": [899, 700, 502, 304]}, "seebeck_coefficient_with_scattering_by_density_of_states_microvolt_per_K": {"300 K": [736, 537, 341, 158], "600 K": [844, 646, 448, 256], "900 K": [897, 698, 500, 305]}, "seebeck_coefficient_by_axis_microvolt_per_K": {"a": {"300 K": [793, 595, 397, 204], "600 K": [863, 665, 467, 270], "900 K": [894, 696, 498, 299]}, "c": {"300 K": [794, 596, 399, 211], "600 K": [881, 683, 485, 289], "900 K": [915, 717, 518, 320]}}, "conductivity_over_relaxation_time_1e18_per_ohm_m_s": {"300 K": [0.01, 0.1, 1.0, 9.5], "600 K": [0.0077, 0.076, 0.76, 7.4], "900 K": [0.0065, 0.065, 0.65, 6.3]}, "conductivity_over_relaxation_time_by_axis_1e18_per_ohm_m_s": {"a": {"300 K": [0.012, 0.12, 1.2, 12], "600 K": [0.0092, 0.092, 0.92, 8.9], "900 K": [0.0076, 0.076, 0.76, 7.4]}, "c": {"300 K": [0.0056, 0.056, 0.56, 5.2], "600 K": [0.0046, 0.046, 0.46, 4.5], "900 K": [0.0042, 0.042, 0.42, 4.1]}}, "fermi_level_below_the_valence_band_top_eV": {"300 K": [-0.18, -0.12, -0.06, 0.01], "600 K": [-0.41, -0.29, -0.17, -0.05], "900 K": [-0.66, -0.48, -0.31, -0.12]}, "conductivity_mass_in_electron_masses": {"300 K": [2.8, 2.8, 2.8, 3.0], "600 K": [3.7, 3.7, 3.7, 3.8], "900 K": [4.3, 4.3, 4.4, 4.4]}, "seebeck_mass_in_electron_masses": {"300 K": [10, 10, 10, 10], "600 K": [9.0, 9.0, 9.0, 8.9], "900 K": [7.7, 7.7, 7.7, 7.5]}, "highest_power_factor_over_relaxation_time_1e10_W_per_m_K2_s": {"300 K": 40, "600 K": 55, "900 K": 59}, "doping_at_that_power_factor_per_cm3": {"300 K": 1e+21, "600 K": 1e+21, "900 K": 1e+21}, "seebeck_coefficient_at_that_power_factor_microvolt_per_K": {"300 K": 206, "600 K": 274, "900 K": 304}, "gap_of_these_bands_eV": 6.3}, "structure": {"cell": {"a": 4.763, "c": 15.302}, "sites": [["Sc", "6b", 0, 0, 0], ["B", "6a", 0, 0, 0.25], ["O", "18e", 0.2893, 0, 0.25]], "relaxed_in": "r²SCAN", "starting_structure": "a measured one from the Crystallography Open Database"}, "ground_state": {"method": "r²SCAN", "program": "dft", "energy_above_hull_meV_per_atom": 0, "magnetic_order": "none"}, "notes_on_the_results": {"notes": ["The bands are r²SCAN's, corrected by a fit to HSE06's own levels at 56 k-points. Near the edges the fit misses a point that is left out of it by about 4 meV, on average.", "The bands have a gap of 6.30 eV, against a gap of 4.80 eV in r²SCAN with spin–orbit coupling.", "Within 0.3 eV of their top, the valence bands have maxima at the zone-boundary point k = (0, 0.5, 1) (3 valleys) and at Γ (one valley, shared by 2 bands, 0.02 eV lower). Here k is in the reciprocal axes of the conventional cell. Valleys with a barrier of under 15 meV between them count as one.", "The highest power factor is sought among the dopings of 10¹⁷ to 10²¹ per cm³ that give the coefficient the carriers' own sign, and leave the Fermi level within 0.5 eV of the gap. At 300, 600 and 900 K it is still rising at one of those limits."], "on_the_method": {"known_error": "In our only tests with gaps over 1 eV in r²SCAN, on three oxides and TiCoSb, whose gaps reach 2.2 eV, it fell short of all 14 measured coefficients, typically by a third."}}, "run_times": {"this_property": ["r²SCAN+SOC single point with band energies, 3 runs (10 atoms, 108 k-points): from 8 s (bands at 34 k-points) to 13 s (bands at 153 k-points) on 16 vCPUs (AMD EPYC), summing to 31 s.", "r²SCAN+SOC single point with band energies (10 atoms, 108 k-points, bands at 13 k-points): 11 s on 4 vCPUs (AMD EPYC).", "Gaussian-process model of a hybrid's correction to the bands, 3 runs: 1 to 2 s each on 4 vCPUs (AMD EPYC), summing to 5 s.", "HSE06+SOC single point with band energies, 2 runs (10 atoms, 4×4×4 k-mesh, light settings): 44 s (bands at 24 k-points) and 46 s (bands at 19 k-points) on 16 vCPUs (AMD EPYC).", "BoltzTraP2, band interpolation and Boltzmann transport (10 atoms, 13 bands, 204 irreducible k-points): 12 s on 4 vCPUs (AMD EPYC).", "BoltzTraP2, band interpolation and search for valleys (10 atoms, 13 bands, 204 irreducible k-points): 3 s on 4 vCPUs (AMD EPYC).", "Together these used 34 vCPU-minutes."]}}